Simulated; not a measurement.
{"formula": "GeN2", "space_group": "Pa-3", "property": "effective masses", "method": {"name": "r²SCAN without spin–orbit coupling or phonons, as the bare bands' conductivity masses, averaged over each edge's carriers at 300 K", "program": "The DFT code and BoltzTraP2 26.3.1", "known_error": "In our tests against HSE06 with spin–orbit coupling, r²SCAN's mean masses were 8% off for the electrons of 12 semiconductors and 13% off for the holes of nine, which were mostly too light."}, "notes": ["The distance to the next band is the least at one k-point, among the states within 0.1 eV of the edge.", "Coordinates of k are in the reciprocal axes of the conventional cell.", "The remaining notes are on the crystal's structure and ground state.", "The gap in r²SCAN is typically 20 to 30% too narrow, by our tests."], "values": {"electron_mass_mₑ": 0.55, "electron_density_of_states_mass_mₑ": 2.2, "effective_density_of_conduction_states_at_300_K_per_cm3": 8.2e+19, "conduction_bottom_at": "near k = (0.25, 0.25, 0.25)", "distance_to_the_next_conduction_band_eV": 1.09, "hole_mass_mₑ": 0.56, "hole_density_of_states_mass_mₑ": 2.2, "effective_density_of_valence_states_at_300_K_per_cm3": 8.3e+19, "valence_top_at": "Γ", "distance_to_the_next_valence_band_eV": 0.0}, "structure": {"cell": {"a": 4.678}, "sites": [["Ge", "4a", 0, 0, 0], ["N", "8c", 0.4103, 0.4103, 0.4103]], "relaxed_in": "r²SCAN", "starting_structure": "a calculated one from the Open Quantum Materials Database"}, "ground_state": {"method": "r²SCAN", "program": "dft", "energy_above_hull_meV_per_atom": 325, "magnetic_order": "none"}, "notes_on_the_results": {"notes": ["Two bands meet at the valence top."]}, "run_times": {"this_property": ["r²SCAN single point with band energies, 2 runs (12 atoms, 5×5×5 k-mesh): 2 s (bands at 1 k-point) and 3 s (bands at 38 k-points) on 4 vCPUs (AMD EPYC).", "r²SCAN single point with band energies, 5 runs (12 atoms, 5×5×5 k-mesh): from 3 s (bands at 216 k-points) to 11 s (bands at 320 k-points) on 16 vCPUs, summing to 29 s.", "BoltzTraP2, band interpolation and Boltzmann transport (12 atoms, 6 bands, 714 irreducible k-points): 28 s on 4 vCPUs (AMD EPYC).", "Together these used 9.9 vCPU-minutes."]}}